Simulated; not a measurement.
{"formula": "LaMgRhSn2", "space_group": "P4/nmm", "property": "relaxed structure and formation energy", "method": {"name": "r²SCAN", "program": "dft", "known_error": "On alloys and other crystals with few anions or none in our tests, it missed measured formation enthalpies by 0.05 eV per atom and volumes by 1.5% on average. Its competing phases and elements may have used one too. Put on one zero, their energies agreed within 0.13 meV per atom in nine of ten, but about one magnetic run in fifty ended in another state."}, "notes": ["A learned potential took the relaxation's first steps, and DFT finished it. No distortion of lower symmetry was looked for, except any that an order of spins or orbitals brings, so the crystal may be unstable against one.", "The values with spin–orbit coupling rest on a further run, with no atom moved. All the others leave it out.", "The hull is built from a list of measured and predicted phases of these elements, in the same method. Most of those were relaxed by a learned potential and then loosely by DFT, which in a few left the potential's cell as it was.", "In our tests the cohesive energies of 22 transition metals missed by 0.4 eV per atom on average, and a compound carries its elements' errors in proportion.", "The states at the Fermi level are averaged over about 0.1 eV.", "A label such as Sn1 counts that element's sites, in the structure's order.", "The formation energy is relative to double hcp La, hcp Mg, fcc Rh and grey Sn.", "Our list of phases has no other structure of this formula, so none was compared.", "r²SCAN puts grey tin, the reference for Sn, about 0.1 eV per atom too far below white tin, the metal (against the real difference in Mehl et al., arXiv:2010.07168). So a metal's formation energy can be about 0.1 eV too high for each Sn atom, as our fit to measured intermetallics also finds, with a wide scatter. That changes its energy above the hull only where elemental Sn is a competing phase."], "structure": {"origin_choice": 2, "cell": {"a": 4.575, "c": 11.58}, "sites": [["La", "2c", 0.25, 0.25, 0.275], ["Mg", "2a", 0.75, 0.25, 0], ["Rh", "2c", 0.25, 0.25, 0.6164], ["Sn", "2b", 0.75, 0.25, 0.5], ["Sn", "2c", 0.25, 0.25, 0.8407]], "relaxed_in": "r²SCAN", "before_relaxation": {"source": "a guess, made by putting other elements into another crystal's structure, and relaxing or resizing it with learned potentials", "space_group": "P4/nmm", "origin_choice": 2, "cell": {"a": 4.61, "c": 11.409}, "sites": [["La", "2c", 0.25, 0.25, 0.2747], ["Mg", "2a", 0.75, 0.25, 0], ["Rh", "2c", 0.25, 0.25, 0.6142], ["Sn", "2b", 0.75, 0.25, 0.5], ["Sn", "2c", 0.25, 0.25, 0.8421]]}}, "values": {"formation_energy_eV_per_atom": -0.746, "energy_above_hull_meV_per_atom": 0, "cohesive_energy_eV_per_atom": 4.27, "band_gap_eV": 0.0, "states_at_fermi_level_per_eV_per_atom": 0.42, "unenhanced_sommerfeld_coefficient_mJ_per_K2_per_mol_of_atoms": 0.98, "density_g_per_cm3": 6.9, "volume_Å3_per_atom": 24.24, "magnetic_order": "none", "formation_energy_with_spin_orbit_eV_per_atom": -0.746, "band_gap_with_spin_orbit_eV": 0.0, "states_at_fermi_level_with_spin_orbit_per_eV_per_atom": 0.41, "dimensions_of_bonding": 3, "is_polar": false, "nearest_neighbours_Å": {"Rh–Sn": 2.6, "Mg–Sn": 2.94, "La–Sn": 3.47}, "neighbours": {"La": "8 Sn (4 at 3.47 and 4 at 3.50 Å), 4 Rh at 3.47 Å and 4 Mg at 3.92 Å", "Mg": "4 Sn at 2.94 Å, 4 Mg at 3.24 Å and 4 La at 3.92 Å", "Rh": "5 Sn (1 at 2.60 and 4 at 2.66 Å) and 4 La at 3.47 Å", "Sn1": "4 Rh at 2.66 Å, 4 Sn at 3.24 Å and 4 La at 3.47 Å [distorted cuboctahedron]", "Sn2": "1 Rh at 2.60 Å, 4 Mg at 2.94 Å and 4 La at 3.50 Å"}, "lowest_mixture_of_other_formulas": [{"formula": "La4Mg5Sn6", "space_group": "Cmc2_1", "share_of_atoms": 0.429, "formation_energy_eV_per_atom": -0.69, "structure_is_from": "Alexandria"}, {"formula": "LaRhSn2", "space_group": "Cmcm", "share_of_atoms": 0.343, "formation_energy_eV_per_atom": -0.844, "structure_is_from": "the Materials Project"}, {"formula": "MgRh2Sn", "space_group": "Fm-3m", "share_of_atoms": 0.229, "formation_energy_eV_per_atom": -0.668, "structure_is_from": "the Materials Project"}], "energy_above_that_mixture_meV_per_atom": -8}, "notes_on_the_results": {"notes": ["The relaxed crystal is itself among the listed phases, one built by analogy with a form of LaRhPdSn₂.", "No lower state came from starting with parallel or opposed spins."]}, "run_times": {"relaxation_and_ground_state": ["The learned potential PET-MAD, first guess at the structure, which DFT may not use (10 atoms): 11 s on 4 vCPUs (Intel Xeon).", "r²SCAN single point, 9 runs: from 10 s (10 atoms, 128 k-points, light settings) to 31 s (20 atoms, 64 k-points, spin-polarised, light settings) on 4 vCPUs (AMD EPYC), summing to 3.1 min.", "r²SCAN single point, 2 runs (20 atoms, 64 k-points, spin-polarised, light settings): 13 to 16 s each on 16 vCPUs (AMD EPYC).", "r²SCAN relaxation (10 atoms, 192 k-points, 5 steps): 10 s on 16 vCPUs (AMD EPYC).", "r²SCAN single point with band energies (10 atoms, 196 k-points, bands at 101 k-points): 10 s on 16 vCPUs (AMD EPYC).", "r²SCAN single point with density of states (10 atoms, 147 k-points, 1,176-point k-mesh for the density of states): 11 s on 16 vCPUs (AMD EPYC).", "r²SCAN+SOC single point with density of states (10 atoms, 147 k-points, 1,176-point k-mesh for the density of states): 35 s on 16 vCPUs (AMD EPYC).", "Together these used 39 vCPU-minutes."]}}